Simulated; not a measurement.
{"formula": "K5PuO6", "space_group": "C2/m", "property": "magnetic ordering temperature, exchange couplings and magnons", "method": {"name": "r²SCAN+U (U = 1 eV on Pu) fit to collinear orders' energies, with a classical Monte Carlo", "program": "The DFT code and UppASD 6.0.2", "known_error": "Our tests had too few crystals with such spins to give its error."}, "notes": ["These values belong to the calculated collinear order, which may well not be the real one, and another order would have others.", "The couplings are from the energies of collinear orders, with the relaxed crystal held. 10 runs were made, in cells of up to 24 atoms. The k-meshes have 20 to 24 points.", "The Curie–Weiss temperature is much rougher than an ordering temperature, and can have the wrong sign where couplings compete.", "With the same couplings, quantum spins S would have mean-field and Curie–Weiss temperatures (S + 1)/S times as large as these classical ones.", "With a U the couplings and magnons may still be too strong. Classical spins order too low, which can hide that in the temperature.", "The remaining notes are on the crystal's structure and ground state.", "With spin–orbit coupling a gap in r²SCAN+U is usually too narrow, so it needn't be nearer the real one than the gap without.", "r²SCAN+U can choose the wrong magnetic order, or give one to a crystal that really has none."], "caution": "Some of these results are doubtful; see the notes after them.", "structure": {"cell": {"a": 6.495, "b": 11.094, "c": 6.332, "beta": 110.59}, "sites": [["K", "2a", 0, 0, 0], ["K", "4g", 0, 0.3297, 0], ["K", "4h", 0, 0.1659, 0.5], ["Pu", "2d", 0, 0.5, 0.5], ["O", "4i", 0.3138, 0, 0.6943], ["O", "8j", 0.1948, 0.371, 0.7009]], "relaxed_in": "r²SCAN+U (U = 1 eV on Pu)", "starting_structure": "a calculated one from the Alexandria database"}, "values": {"curie_temperature_K": null}, "ground_state": {"method": "r²SCAN+U", "program": "dft", "energy_above_hull_meV_per_atom": 0, "magnetic_order": "ferromagnetic", "kind_of_order_is_decided_in_this_method": false}, "notes_on_the_results": {"notes": ["Because of the f moments of Pu, none of the figures below is given as a value.", "They are fitted to E = −Σ J e·e over pairs of unit vectors, so a positive J favours parallel spins. There are 5 couplings, out to 8.2 Å, which take in those of longer bonds. They have as many terms as there are energies, so nothing tests the fit. The spins are Pu 1.0 μB, as their shares of the net moment when all are parallel. Spin–orbit coupling is left out, and the functional describes the f moments of Pu badly, so what follows may be far from the truth.", "The chief couplings in meV, each with the first atom's number of such neighbours: Pu–Pu +0.02 (2 at 6.33 Å), +0.01 (4 at 6.43 Å), +0.01 (2 at 6.49 Å), −0.02 (2 at 7.30 Å), −0.01 (4 at 8.18 Å).", "All of one atom's couplings add up to: Pu +0.01 meV.", "Cooled in UppASD, the model ends in a spiral or canted state, 0.05 meV per spin below this order. That gain is 87.6% of the cooled state's energy. In that state the Pu–Pu pairs at 7.30 Å that are parallel in this order have a mean cosine of −0.99, and the Pu–Pu pairs at 8.18 Å that are parallel in this order have a mean cosine of −0.91.", "In a classical Monte Carlo (UppASD) the cooled state orders at 0.26 K, against 0.42 K in mean field. That state isn't the collinear order that was calculated. In one direction the order has next to no stiffness, so the Monte Carlo's figure depends much on the shape of the sample that was simulated, and isn't given as a value. The Curie–Weiss temperature is +0.05 K for these classical spins.", "The remaining notes are on the crystal's structure and ground state.", "The ground state's moments on plutonium are the spins alone, without the orbital moments that spin–orbit coupling brings. The real moments on plutonium, and their order, may be quite different, or they may vanish.", "The magnetic order is undecided, since the lowest states are too close to rank with confidence."]}, "run_times": {"this_property": ["r²SCAN+U single point, 6 runs (24 atoms, spin-polarised): from 28 s to 47 s (both of those: 24 k-points) on 4 vCPUs (AMD EPYC), summing to 3.9 min.", "r²SCAN+U single point, 4 runs (24 atoms, 24 k-points, spin-polarised): 12 to 38 s each on 16 vCPUs, summing to 91 s.", "UppASD, classical Heisenberg Monte Carlo temperature scan with the model's ground state (1 spin and 7 couplings per cell, supercells of some thousands of spins): 42 s on 16 vCPUs (Intel Xeon).", "Together these used 51 vCPU-minutes."]}}